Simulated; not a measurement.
{"formula": "AgS2O6F2", "space_group": "P-1", "property": "magnetic ground state among collinear orders", "method": {"name": "r²SCAN+rVV10", "program": "dft", "known_error": "On insulators without a U in our tests, it told rightly whether a magnet has a net moment or is an antiferromagnet in 124 of 135, missed measured ordered moments by 0.4 μB on average, and gave an order to 9 of 22 that really have none. Its competing phases and elements may have used one too. Put on one zero, their energies agreed within 0.13 meV per atom in nine of ten, but about one magnetic run in fifty ended in another state."}, "notes": ["The moments are spins alone, and a site's is that within a sphere whose radius is about 0.4 of its atom's shortest bond.", "A label such as O1 counts that element's sites, in the structure's order.", "Without a U, the gap in r²SCAN+rVV10 of a compound with moments on an open d shell can be several times too narrow."], "caution": "Some of these results are doubtful; see the notes after them.", "structure": {"cell": {"a": 4.903, "b": 5.091, "c": 7.015, "alpha": 92.54, "beta": 91.32, "gamma": 118}, "sites": [["Ag", "1a", 0, 0, 0], ["S", "2i", 0.3393, 0.679, 0.7581], ["O", "2i", 0.0537, 0.6808, 0.8115], ["O", "2i", 0.3502, 0.4093, 0.793], ["O", "2i", 0.3842, 0.0429, 0.1823], ["F", "2i", 0.3268, 0.6895, 0.5365]], "relaxed_in": "r²SCAN+rVV10", "starting_structure": "a calculated one from the Alexandria database"}, "values": {"magnetic_order": "antiferromagnetic", "kind_of_order_is_decided_in_this_method": true, "net_moment_μB_per_formula_unit": 0.0, "site_moments_μB": {"Ag": [0.51, -0.51], "O1": [0.05, -0.05], "O3": [0.06, -0.06]}, "list_of_orders_from_another_structure_or_filling": [{"order": "the ground state's order (spins opposed in all of the Ag–Ag pairs at 4.91 Å, none at 5.08 Å and none at 7.03 Å)", "energy_meV_per_magnetic_atom": -15.9}, {"order": "spins opposed in all of the Ag–Ag pairs at 4.91 Å, none at 5.08 Å and all at 7.03 Å", "energy_meV_per_magnetic_atom": -15.9}, {"order": "spins opposed in all of the Ag–Ag pairs at 4.91 Å, all at 5.08 Å and all at 7.03 Å", "energy_meV_per_magnetic_atom": -15.7}, {"order": "spins opposed in none of the Ag–Ag pairs at 4.91 Å, none at 5.08 Å and all at 7.03 Å", "energy_meV_per_magnetic_atom": -0.1}, {"order": "parallel spins", "energy_meV_per_magnetic_atom": 0}]}, "ground_state": {"method": "r²SCAN+rVV10", "program": "dft", "energy_above_hull_meV_per_atom": 0}, "notes_on_the_results": {"notes": ["By their coarse meshes of k-points, the list's energies can be several meV off.", "The runs in the list of orders had another structure, spin state or filling of the orbitals than the ground state, so their energies don't measure the coupling of its spins.", "The crystal's relaxation began in space group P-3 with 11 atoms in the primitive cell, and didn't keep that symmetry.", "Spins are opposed in all of the Ag–Ag pairs at 4.90 Å and in none at 5.09 Å. The spins form alternating (100) layers, 4.3 Å apart.", "This is the lowest state found from 14 collinear starts. The list's distances and energies, per Ag, are from rougher runs with fewer k-points, on one structure close to the final one. With the two compared states relaxed and with the full k-points, this state lies 17.4 meV per Ag below parallel spins. The list leaves out further states, from +0.2 up.", "The starting structure's symmetry leaves electrons in a partly filled degenerate level, so strains that split it were tried too, and led to this state.", "Parallel spins gain 121 meV per Ag on leaving the crystal's symmetry, under which the electrons share a degenerate level's orbitals equally. That comes from filling some of those orbitals rather than others, together with the distortion, and mostly from the filling if the atoms hardly move. The comparison of the orders allows for it."]}}